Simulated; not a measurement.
{"formula": "TiSnO4", "space_group": "I4_1md", "property": "lattice thermal conductivity", "of": {"temperature_K": 300}, "method": {"name": "the phonons' Boltzmann equation with three-phonon, four-phonon and isotope scattering, and wave-like tunnelling between branches, on forces from r²SCAN", "program": "The DFT code, phono3py 4.13 and FourPhonon 1.3, with our own scripts for the force constants", "known_error": "In our test of r²SCAN near 300 K on 7 crystals with such strongly damped phonons, it was typically a factor of 1.4 from the measured value, and mostly too low. Our tests had no runs at half the displacements."}, "notes": ["The crystal is taken as perfectly ordered, and any mixing of its elements on one kind of site, as in a solid solution, would usually lower the conductivity, and greatly if their masses differ widely.", "The conductivity is a mean over directions, for the perfect lattice as it is at 0 K, whether or not that survives to this temperature.", "The force constants were fitted to the forces in 118 randomly displaced supercells, with Born charges found by perturbation theory with r²SCAN.", "The strongest bonds set the cubic forces' share, which says little of a loosely held atom.", "The carriers' medians are weighted by the heat that each mode carries, and that of the free path needn't be the product of the other two. These medians follow whichever modes still carry the heat, so more scattering can raise them.", "Branches are counted from the lowest at each wavevector.", "The phonons' mesh has 686 wavevectors, and a listed mode's share of the heat is that of all its equivalent wavevectors together. The modes nearest Γ also stand for the longer waves that the mesh misses, so their shares, and those of the lowest frequencies, depend on the mesh. The four-phonon rates are sampled at random, so the lifetime and share of a mode that is scattered mostly that way can be far off.", "Tunnelling between branches is in the conductivity, and is left out of the shares of the heat and of the medians.", "The grains' walls are taken to scatter every phonon. The values by axis within one grain have the bulk crystal's tunnelling.", "Wavevectors q are in the reciprocal axes of the conventional cell.", "The values leave out spin–orbit coupling.", "The remaining notes are on the crystal's structure and ground state.", "The gap in r²SCAN is typically 20 to 30% too narrow, by our tests."], "caution": "Some of these results are doubtful; see the notes after them.", "values": {"conductivity_W_per_m_K": 3.6, "conductivity_by_axis_W_per_m_K": {"a": 3.8, "b": 3.8, "c": 3.3}, "isotopically_pure_conductivity_W_per_m_K": 3.6, "conductivity_in_100_nm_grains_W_per_m_K": 3.0, "conductivity_by_axis_within_one_100_nm_grain_W_per_m_K": {"a": 3.0, "b": 3.0, "c": 3.0}, "frequency_below_which_heat_is_carried_in_100_nm_grains_cm-1": {"50%": 106, "90%": 296}, "percent_of_heat_by_the_lowest_three_branches_in_100_nm_grains": 47, "lattice_thermal_diffusivity_mm2_per_s": 1.3, "isochoric_heat_capacity_MJ_per_m3_K": 2.75, "heat_carriers": {"median_free_path_nm": null, "median_speed_km_per_s": 3.7, "median_lifetime_ps": null, "percent_of_heat_capacity_that_carries_half_the_heat": null}, "frequency_below_which_heat_is_carried_cm-1": {"50%": 84, "90%": 262}, "percent_of_heat_by_frequency_cm-1": {"0 to 50": 25, "50 to 100": 33, "100 to 150": 14, "150 to 200": 10, "200 to 250": 6, "250 to 300": 4, "300 to 350": 3, "over 350": 4}, "percent_of_heat_by_branch": {"1": 24, "2": 25, "3": 9, "4": 11, "5": 5, "6": 4, "7 to 36": 22}, "modes_that_carry_the_most_heat": [{"branch": 2, "at": "q = (1/7, 0, 0)", "equivalent_wavevectors": 4, "frequency_cm-1": 31, "speed_km_per_s": 4.2, "lifetime_ps": null, "percent_of_heat": null}, {"branch": 1, "at": "q = (1/7, 0, 0)", "equivalent_wavevectors": 4, "frequency_cm-1": 20, "speed_km_per_s": 2.7, "lifetime_ps": null, "percent_of_heat": null}, {"branch": 1, "at": "q = (1/7, 1/7, 0)", "equivalent_wavevectors": 4, "frequency_cm-1": 43, "speed_km_per_s": 4.0, "lifetime_ps": null, "percent_of_heat": null}, {"branch": 2, "at": "q = (1/7, 0, 1/7)", "equivalent_wavevectors": 8, "frequency_cm-1": 51, "speed_km_per_s": 4.6, "lifetime_ps": null, "percent_of_heat": null}, {"branch": 1, "at": "q = (1/7, 1/7, 1/7)", "equivalent_wavevectors": 8, "frequency_cm-1": 50, "speed_km_per_s": 3.8, "lifetime_ps": null, "percent_of_heat": null}, {"branch": 1, "at": "q = (2/7, 1/7, 1/7)", "equivalent_wavevectors": 16, "frequency_cm-1": 66, "speed_km_per_s": 3.8, "lifetime_ps": null, "percent_of_heat": null}, {"branch": 4, "at": "q = (1/7, 0, 1/7)", "equivalent_wavevectors": 8, "frequency_cm-1": 86, "speed_km_per_s": 6.9, "lifetime_ps": null, "percent_of_heat": null}, {"branch": 1, "at": "q = (1/7, 0, 1/7)", "equivalent_wavevectors": 8, "frequency_cm-1": 37, "speed_km_per_s": 3.2, "lifetime_ps": null, "percent_of_heat": null}], "heat_capacity_weighted_anharmonic_linewidth_percent_of_frequency": 7.8, "cubic_forces_at_classical_thermal_displacements_percent_of_harmonic": 14, "four_phonon_percent_of_heat_carrying_phonons_scattering": 28, "tunnelling_percent_of_conductivity": 25}, "structure": {"cell": {"a": 6.618, "c": 6.177}, "sites": [["Ti", "4a", 0, 0, 0], ["Sn", "4a", 0, 0, 0.4978], ["O", "8b", 0, 0.1932, 0.7589], ["O", "8b", 0, 0.1965, 0.2363]], "relaxed_in": "r²SCAN", "starting_structure": "a calculated one from the Alexandria database"}, "ground_state": {"method": "r²SCAN", "program": "dft", "energy_above_hull_meV_per_atom": 49, "magnetic_order": "none"}, "notes_on_the_results": {"notes": ["Each supercell was also run at half its displacements. The harmonic constants were fitted to the combination of both sets of forces in which the quartic ones cancel.", "The mean conductivity may not be converged, since in the relaxation-time approximation it changes by 10% between a coarser mesh of phonons and this one.", "In a piezoelectric crystal single modes' lifetimes are sensitive to the dynamical quadrupoles, which are left out. So the listed modes have no lifetimes or shares of the heat, and only the speed is given for the carriers.", "The conductivity would be 43% higher without four-phonon scattering, and unchanged in the relaxation-time approximation.", "Our own correction for the longest sound waves, which phono3py's mesh samples poorly, gives 11% of the conductivity.", "Tunnelling isn't calculated again for the mean values without four-phonon scattering, with one isotope of each element and in grains, but is held at 0.91 W/(m K).", "By the fitted force constants, the lowest optical mode at Γ is 77 cm⁻¹, moving the atoms mostly perpendicular to c, with 58% of its kinetic energy on Ti, 32% on Sn and 10% on O; and the lowest mode of the waves that double the cell, at q = (1/2, 0, 1/2), is 38 cm⁻¹, moving the atoms mostly perpendicular to c, with 82% of its kinetic energy on Ti and 16% on Sn. Under 40 cm⁻¹ the fit can be off by tens of cm⁻¹, and can hide a weak instability.", "At 300 K its phonons are strongly damped. Heat then also shifts their frequencies, which is left out, and can change the value by a third or more.", "A separate calculation of its harmonic spectrum, by frozen waves, found no imaginary mode at its own wavevectors.", "The remaining notes are on the crystal's structure and ground state.", "Another structure of this formula, one from the Materials Project in space group Cmmm, lies 24 meV per atom below the crystal."]}, "run_times": {"this_property": ["Drawing of randomly displaced supercells: 1 s on 4 vCPUs (AMD EPYC).", "r²SCAN single point, 50 runs: from 7 s (48 atoms, 12 k-points) to 14 s (60 atoms, 12 k-points) on 16 vCPUs (AMD EPYC), summing to 8.5 min.", "r²SCAN single point, 190 runs: from 9 s (48 atoms, 4 k-points) to 95 s (60 atoms, 2×2×2 k-mesh) on 4 vCPUs, summing to 91 min.", "r²SCAN DFPT permittivity and Born charges with their ground state (12 atoms, 5×5×5 k-mesh, further k-points of its own for the field's response): 9 s on 16 vCPUs (AMD EPYC).", "phono3py and FourPhonon, phonon Boltzmann transport with three-phonon scattering and randomly sampled four-phonon processes, after a fit of force constants to given forces (12 atoms, 686 three-phonon q-points): 3.6 min on 16 vCPUs (AMD EPYC).", "Together these used 9.4 vCPU-hours."]}}